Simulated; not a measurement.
{"formula": "GaOF", "space_group": "P4_12_12", "property": "spin–orbit splittings at the band edges", "method": {"name": "r²SCAN with spin–orbit coupling", "program": "dft", "known_error": "In our tests on 11 semiconductors with no atom heavier than tellurium, r²SCAN's split-off energies were typically 5% under the measured ones (in Carrier and Wei, arXiv:cond-mat/0403409), while its gaps are usually too narrow, and its spin splittings have had only one test against measurement (Sakano et al., arXiv:1205.3005)."}, "notes": ["The bands, and so the gap, were made self-consistent with spin–orbit coupling, with no atom moved.", "The remaining notes are on the crystal's structure and ground state.", "The gap in r²SCAN is typically 20 to 30% too narrow, by our tests."], "values": {"r²SCAN_gap_without_the_coupling_eV": 3.79, "r²SCAN_gap_with_the_coupling_eV": 3.79, "valence_top_at": "Γ", "conduction_bottom_at": "Γ", "valence_spin_splitting_meV": 0, "valence_spin_splitting_coefficient_α_eV_Å": "under 0.05", "conduction_spin_splitting_meV": 0, "conduction_spin_splitting_coefficient_α_eV_Å": "under 0.05"}, "structure": {"cell": {"a": 4.886, "c": 5.604}, "sites": [["Ga", "4a", 0.0648, 0.0648, 0], ["O", "4a", 0.3328, 0.3328, 0], ["F", "4a", 0.6895, 0.6895, 0]], "relaxed_in": "r²SCAN", "starting_structure": "a calculated one, made by putting other elements into a structure from the Materials Project or the Crystallography Open Database and relaxing it with the learned potential PET-OMat"}, "ground_state": {"method": "r²SCAN", "program": "dft", "energy_above_hull_meV_per_atom": 14, "magnetic_order": "none"}, "notes_on_the_results": {"notes": ["Without the coupling, neither edge is a threefold level that lies clear of the other bands, so no split-off energy is given.", "Spins at the valence edge: the band's two branches lie within 1 meV of each other. Near Γ they have no splitting that is linear in k, or one with a coefficient under 0.05 eV Å.", "Spins at the conduction edge: the band's two branches lie within 1 meV of each other. Near Γ they have no splitting that is linear in k, or one with a coefficient under 0.05 eV Å."]}, "run_times": {"this_property": ["r²SCAN+SOC single point with band energies (12 atoms, 64 k-points, with a search for the band edges over many further k-points): 19 s on 16 vCPUs (AMD EPYC)."]}}